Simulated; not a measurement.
{"formula": "CuFeCr4S8", "space_group": "F-43m", "property": "surface energy and band edges", "of": {"face": "(3 1 1)", "terminations": ["S (out of 3 S), with Cr at 0.68 Å, 3 S at 1.37 Å, S at 1.54 Å and Cu at 1.79 Å beneath it as cut", "2 S (out of 3 S), with S at 0.17 Å and Fe at 0.42 Å beneath it as cut"]}, "method": {"name": "r²SCAN on a slab", "program": "dft", "known_error": "Magnets with a gap are untested, and on ten faces of other crystals ionisation energies were on average 0.8 eV too low in r²SCAN and 0.4 eV off in HSE06, and up to 1.7 and 1.1 too low."}, "notes": ["Those differ slightly, which adds to the error of any difference between the runs, and can by itself fail a check.", "The slab was started in the crystal's magnetic order, and no other was tried at the face.", "The band edges given are the crystal's own.", "The surface stress is rough: in our test on one face of a metal, it went from 0.8 to 1.9 N/m with the mesh and the thickness.", "The moments are sizes, for each element's outermost atoms, however deep those lie. Each is within a sphere whose radius is about 0.4 of its atom's shortest bond, so a change in that bond at the face changes the value by that alone.", "The cut shares one plane's atoms unevenly between the two sides, and a face that ends in a whole plane can have very different values.", "The cut breaks 9.8 Cr–S (2.38 to 2.43 Å), 2.5 Cu–S (2.28 Å) and 1.2 Fe–S (2.28 Å) bonds per nm², for the two new faces together.", "The slab's two sides differ, so its energy and stress are their means, and any pair of numbers is in the order of the terminations.", "The slab's atoms weren't shaken in DFT, so any distortion that orders the orbitals at the face may have been missed. In our tests with a U on six faces whose ions have a choice of orbitals, shaking lowered two surface energies, by 12 and 23%.", "The slab is bare and stoichiometric. A learned potential (PET-OMat) chose its cut and starting positions, from which r²SCAN relaxed it, with its middle held. A reconstruction may have been missed.", "The remaining notes are on the crystal's structure and ground state.", "r²SCAN's large moments can open a gap in a chalcogenide or pnictide of Fe, Co or Ni that is really a metal, as FeSe is, though a real gap may also be over twice as wide.", "r²SCAN can choose the wrong magnetic order, or give one to a crystal that really has none."], "caution": "Some of these results are doubtful; see the notes after them.", "values": {"mean_surface_energy_J_per_m2": 0.92, "ionisation_energy_eV": [5.85, 5.67], "electron_affinity_eV": [5.57, 5.39], "work_function_eV": [5.61, 5.43], "mean_tensile_surface_stress_averaged_over_directions_N_per_m": 0.4, "outer_atoms_move_out_from_slab_middle_A": [{"S": -0.02}, {"S": 0.15}], "moment_within_spheres_of_topmost_atoms_μB": [{"Cr": 2.14, "Fe": 3.48}, {"Cr": 2.67, "Fe": 3.34}], "their_moment_within_spheres_in_the_crystal_μB": [{"Cr": 2.7, "Fe": 3.47}, {"Cr": 2.7, "Fe": 3.47}]}, "structure": {"cell": {"a": 9.907}, "sites": [["Cu", "4a", 0, 0, 0], ["Fe", "4c", 0.25, 0.25, 0.25], ["Cr", "16e", 0.6272, 0.6272, 0.6272], ["S", "16e", 0.3826, 0.3826, 0.3826], ["S", "16e", 0.8669, 0.8669, 0.8669]], "relaxed_in": "r²SCAN", "starting_structure": "a measured one from the Crystallography Open Database", "slab": {"atoms": 84, "thickness_A": 17.9, "surface_cell": {"a": 7.01, "b": 12.13, "gamma": 106.8}}}, "ground_state": {"method": "r²SCAN", "program": "dft", "energy_above_hull_meV_per_atom": 0, "magnetic_order": "ferrimagnetic"}, "notes_on_the_results": {"notes": ["Relaxing moves Fe atoms by up to 1.5 Å, so the values are of a face that has rearranged, and may no longer end as it was cut.", "The slab has next to no gap. That may be because its faces have states of their own or charge passes between them, but also because its d or f electrons have filled other orbitals than in the crystal, so all its values are doubtful.", "A calculation of the band edges in HSE06 failed.", "Another cut of this face, which the learned potential puts about as low or lower, wasn't calculated to the end or failed a check."]}, "run_times": {"this_property": ["The learned potential PET-OMat, first guess at the structure, which DFT may not use (14 atoms): 9 s on 4 vCPUs (AMD EPYC).", "The learned potential PET-OMat, screening and relaxations of candidate slabs, 6 runs: from 46 s (at most 96 atoms, 1 face) to 4.0 min (at most 96 atoms, 7 faces) on 16 vCPUs (Intel Xeon), summing to 12 min.", "r²SCAN single point, 20 runs (spin-polarised): from 31 s (42 atoms, 16 k-points, cell with vacuum) to 10 min (84 atoms, 64 k-points, cell with vacuum) on 16 vCPUs (AMD EPYC), summing to 67 min.", "r²SCAN single point, 6 runs (14 atoms, spin-polarised): from 42 s (96 k-points) to 91 s (120 k-points) on 4 vCPUs (AMD EPYC), summing to 6.6 min.", "r²SCAN single point, 4 runs (spin-polarised, cell with vacuum): from 7.8 min (84 atoms, 40 k-points) to 31 min (112 atoms, 32 k-points) on 32 vCPUs, summing to 58 min.", "r²SCAN relaxation in a fixed cell, 6 runs (spin-polarised, cell with vacuum): from 74 s (42 atoms, 12 k-points, 5 steps) to 9.2 min (56 atoms, 8 k-points, 14 steps) on 16 vCPUs (AMD EPYC), summing to 29 min.", "r²SCAN relaxation in a fixed cell (112 atoms, 18 k-points, spin-polarised, cell with vacuum, 5 steps): 9.3 min on 32 vCPUs (AMD EPYC).", "r²SCAN relaxation in a fixed cell (84 atoms, 18 k-points, spin-polarised, cell with vacuum, 7 steps): 2.9 h on 16 vCPUs (AMD EPYC).", "r²SCAN single point with band energies, 2 runs (spin-polarised, cell with vacuum): 7.5 min (84 atoms, 40 k-points, bands at 17 k-points) and 43 min (112 atoms, 32 k-points, bands at 15 k-points) on 32 vCPUs.", "r²SCAN single point with band energies, 2 runs (14 atoms, bands at 1 k-point, spin-polarised): 11 s (3×3×3 k-mesh) and 14 s (4×4×4 k-mesh) on 4 vCPUs (AMD EPYC).", "r²SCAN single point with band energies (70 atoms, 12 k-points, bands at 14 k-points, spin-polarised, cell with vacuum): 3.5 min on 16 vCPUs (AMD EPYC).", "HSE06 single point with band energies (14 atoms, 3×3×3 k-mesh, bands at 1 k-point, spin-polarised): 38 s on 16 vCPUs (AMD EPYC).", "HSE06 single point, unfinished (56 atoms, 6 k-points, spin-polarised, cell with vacuum): 5.0 h on 32 vCPUs (AMD EPYC).", "HSE06 single point (42 atoms, 6 k-points, spin-polarised, cell with vacuum): 61 min on 16 vCPUs (AMD EPYC).", "HSE06 single point, out of memory (70 atoms, 9 k-points, spin-polarised, cell with vacuum): 38 s on 32 vCPUs (AMD EPYC).", "Together these used 315 vCPU-hours.", "These runs were for 6 cuts of its faces together."]}}